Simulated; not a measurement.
{"formula": "Hf3N4", "space_group": "R-3m", "property": "elastic stiffness", "method": {"name": "r²SCAN, from the stresses under strains of about 1% with the atoms relaxed, at 0 K", "program": "dft", "known_error": "In our tests of r²SCAN on semiconductors and insulators without moments, the bulk modulus was typically 6% from the measured one (167 crystals), and the shear modulus 4%, mostly too high (57)."}, "notes": ["The constants are the independent ones, in Voigt's notation, with x along a and y in the plane of a and b.", "The first three moduli are a polycrystal's, as Hill's means of Reuss's and Voigt's bounds, and they give the sound speeds and the Debye temperature. The hydrostatic bulk modulus is a single crystal's, in the limit of zero pressure. The minimum conductivity is Cahill's estimate of what vibrations alone would carry in the same solid fully disordered, at high temperature, and isn't the crystal's.", "An elastically stable crystal can still have unstable vibrations.", "The values leave out spin–orbit coupling.", "The remaining notes are on the crystal's structure and ground state.", "The gap in r²SCAN is typically 20 to 30% too narrow, by our tests."], "caution": "Some of these results are doubtful; see the notes after them.", "values": {"bulk_modulus_GPa": 225, "shear_modulus_GPa": 72.1, "young_modulus_GPa": 195, "poisson_ratio": 0.36, "elastically_stable": true, "elastic_constants_GPa": {"C11": 414, "C12": 206, "C13": 133, "C33": 301, "C44": 104, "C14": 85.9}, "density_g_per_cm3": 11.7, "hydrostatic_bulk_modulus_GPa": 219, "bulk_modulus_bounds_GPa": [219, 230], "shear_modulus_bounds_GPa": [38.1, 106], "universal_anisotropy_index": 9.0, "bulk_over_shear_modulus": 3.12, "young_moduli_along_x_y_z_GPa": [116, 116, 244], "linear_compressibilities_along_x_y_z_per_TPa": [1.11, 1.11, 2.34], "longitudinal_sound_speed_km_per_s": 5.24, "transverse_sound_speed_km_per_s": 2.48, "mean_sound_speed_km_per_s": 2.79, "debye_temperature_K": 363, "minimum_lattice_thermal_conductivity_W_per_m_K": 1.1}, "measured": ["Measured on Hf3N4 (I-43d): bulk modulus 227 GPa (powder, compression measurements).", "Measured on Hf3N4 (cubic (c-Hf3N4), I-43d): bulk modulus 227 GPa.", "Measured on Hf3N4 (cubic (c-Hf3N4), I-43d): density 13.06 g/cm³."], "structure": {"cell": {"a": 3.395, "c": 25.241}, "sites": [["Hf", "3a", 0, 0, 0], ["Hf", "6c", 0, 0, 0.2219], ["N", "6c", 0, 0, 0.1322], ["N", "6c", 0, 0, 0.3781]], "relaxed_in": "r²SCAN", "starting_structure": "a calculated one from the Alexandria database"}, "ground_state": {"method": "r²SCAN", "program": "dft", "energy_above_hull_meV_per_atom": 79, "magnetic_order": "none"}, "notes_on_the_results": {"notes": ["The crystal is so anisotropic that its polycrystal's shear modulus, and what follows from that, is only a rough guide.", "The remaining notes are on the crystal's structure and ground state.", "The crystal lies 79 meV per atom above another structure of this formula, one from OQMD in space group C2/m."]}, "run_times": {"this_property": ["r²SCAN relaxation in a fixed cell for the elastic constants, 4 runs (7 atoms, 338 k-points): from 11 s (4 steps) to 14 s (5 steps) on 16 vCPUs (AMD EPYC), summing to 48 s.", "r²SCAN relaxation in a fixed cell for the elastic constants (7 atoms, 338 k-points, 2 steps): 10 s on 4 vCPUs (AMD EPYC).", "Together these used 13 vCPU-minutes."]}}